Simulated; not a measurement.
{"formula": "Cs2PtICl3", "space_group": "Amm2", "property": "electric field gradients and quadrupole couplings", "method": {"name": "r²SCAN+rVV10", "program": "dft", "known_error": "In our tests on 74 crystals, 83 quadrupole couplings of various elements lay typically 10% from the measured ones, and within 25% four times in five, though small ones can be far off."}, "notes": ["The gradients are for atoms at rest. Vzz is the tensor's principal value of largest size. A coupling is the size of eQVzz/h, for the isotope's tabulated quadrupole moment Q (Stone, IAEA, INDC(NDS)-0833, 2021). A site's number counts its element's sites in the structure's order.", "Spin–orbit coupling is left out, which can move the gradients at and beside Pt and I. In our tests it moved some heavy elements' by next to nothing, and Bi's in Bi₂Se₃ by over half.", "The remaining notes are on the crystal's structure and ground state.", "In our tests on compounds of Rh, Ir, Pd, Pt or Au with oxygen or a halogen, the gap in r²SCAN+rVV10 was typically 30 to 50% narrower than HSE06's, which may itself be too wide.", "With spin–orbit coupling a gap in r²SCAN+rVV10 is usually too narrow, so it needn't be nearer the real one than the gap without."], "caution": "Some of these results are doubtful; see the notes after them.", "structure": {"cell": {"a": 4.803, "b": 11.236, "c": 9.769}, "sites": [["Cs", "4d", 0, 0.2265, 0], ["Pt", "2b", 0.5, 0, 0.258], ["I", "2b", 0.5, 0, 0.5238], ["Cl", "2b", 0.5, 0, 0.0167], ["Cl", "4e", 0.5, 0.2059, 0.255]], "relaxed_in": "r²SCAN+rVV10", "starting_structure": "a calculated one, made by putting other elements into a structure from the Materials Project or the Crystallography Open Database and relaxing it with the learned potential PET-OMat"}, "values": {"sites": {"Cs": {"Vzz_1e21_V_per_m2": -5.36, "asymmetry": 0.97, "isotope": "133Cs", "quadrupole_coupling_size_MHz": 0.445, "highest_NQR_line_MHz": 0.086}, "Pt": {"Vzz_1e21_V_per_m2": null}, "I": {"Vzz_1e21_V_per_m2": 64.3, "asymmetry": 0.15, "isotope": "127I", "quadrupole_coupling_size_MHz": 1070, "highest_NQR_line_MHz": 320}, "Cl1": {"Vzz_1e21_V_per_m2": 18.1, "asymmetry": 0.18, "Vzz_axis": "along c (towards a neighbouring Pt)", "isotope": "35Cl", "quadrupole_coupling_size_MHz": 35.7, "highest_NQR_line_MHz": 17.9}, "Cl2": {"Vzz_1e21_V_per_m2": 19.5, "asymmetry": 0.19, "Vzz_axis": "along b (towards a neighbouring Pt)", "isotope": "35Cl", "quadrupole_coupling_size_MHz": 38.6, "highest_NQR_line_MHz": 19.4}}}, "ground_state": {"method": "r²SCAN+rVV10", "program": "dft", "energy_above_hull_meV_per_atom": 56, "magnetic_order": "none"}, "notes_on_the_results": {"notes": ["In 10²¹ V/m², Vzz comes out as −14.0 (asymmetry 0.03) at Pt. That isn't given as a value, since it's what is left of large parts that cancel, on which our codes have disagreed.", "By Löwdin's projections, Cl1's p orbital along the axis of Vzz holds 1.63 electrons, and the two across it 1.88 each on average; Cl2's p orbital along the axis of Vzz holds 1.60 electrons, and the two across it 1.88 each on average. These counts move charge from anions to cations, so they compare only between sites with like neighbours, and to about 0.03 electron. In our tests such counts followed large changes of a gradient, but not always those of about 10%.", "Where the asymmetry is near 1, Vzz's sign and axis say little."]}, "run_times": {"this_property": ["r²SCAN+rVV10 single point with electric field gradients (7 atoms, 144 k-points): 31 s on 4 vCPUs (Intel Xeon).", "r²SCAN+rVV10 single point (7 atoms, 144 k-points): 39 s on 4 vCPUs (Intel Xeon).", "Together these used 4.7 vCPU-minutes."]}}